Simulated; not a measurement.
{"fragment": "H", "formula": "H", "covered_by": "H*, 16 in the cell, or 15.0 a nm²", "face": "Rh(211)", "about": "Part of a network of reactions for the thermal atomic layer deposition of Rh on itself. The slab was cut from the crystal at rev-vdW-DF2's lattice (a = 3.811 Å), and is 8.4 Å thick, with its lowest 50% of atoms held. It has (111) terraces three atoms wide, between (100) steps. In rev-vdW-DF2's tests of this slab with Cl, CO and an adatom, a finer k-mesh than the energies' moved an energy of adsorption by up to 0.02 eV (1.3%), a wider cell (where the site was the same) by 0.006 eV (0.4%), and more held layers by 0.03 eV (1.7%), where the percentages are of those energies' mean size. The clean slab has no moment in rev-vdW-DF2, but r²SCAN+rVV10 has a magnetic state that is 2 meV an atom lower, which isn't used.", "method": "Plane-wave PAW DFT in our DFT code. rev-vdW-DF2 made the structures and vibrations, from starts that learned potentials proposed, and r²SCAN+rVV10, optB88-vdW and RPBE are single points on those structures. optB88-vdW is close kin to rev-vdW-DF2, so their agreement shows little. RPBE has no dispersion, so it binds large fragments too weakly, to the slab and to each other. A star marks what is adsorbed. Energies are electronic, with no zero-point energy unless they say so. PET-MAD ran with D3 dispersion. The slab is Rh72, with its lowest 36 atoms held, in a cell of 1.07 nm² by 22.5 Å, with a dipole correction. Its k-mesh is 2×2 shifted for structures and 3×3 for energies, which are extrapolated from a Gaussian smearing of 0.2 eV. Each energy had a search for lower electronic states. rev-vdW-DF2's also tested for a magnet, and the other methods have spin only where it found one. In a bond or a structure the slab's atoms are marked (s) and the layer's (l), and z is from the slab's highest atom under the layer alone. Atoms count as bonded within 1.22 times the sum of their covalent radii plus 0.1 Å, and hollows of different stacking aren't told apart. Wavenumbers are with the slab held still, so by the reduced mass the stretch of a bond to one of its atoms is too low, by up to about half where that atom is much the lighter. The layer is held still too, so the stretch of a heavy atom's bond to one of its light atoms can be several times too low. The layer's copies are spectators, and whatever the equation names is added to them. Every structure has that same count, which stay whole on the slab but are arranged anew, and its energy is taken against the layer alone, as its own search arranged it, which needn't be the lowest way. What is added can squeeze the spectators into the rest of a small cell, which can cost more than on a wide face at this coverage. Only a metal atom that is added, bare or in a complex, may bond to spectators, and not if one of its ligands is their like. Any other bond to one counts as another species, and so as another step. Whether such a layer would form, or last at a process's temperature, isn't tested here.", "the_layer_alone_in_rev-vdW-DF2": {"copies_by_their_bonds": {"H to 3 Rh": 9, "H to 2 Rh": 7}}, "known_errors": ["Against 9 binding energies of H, O and small molecules on Ru, Rh and Ir, derived from measurements, the mean absolute error was 0.33 eV (29% of the mean size) in rev-vdW-DF2, 0.49 (43%) in r²SCAN+rVV10, 0.33 (29%) in optB88-vdW and 0.29 (25%) in RPBE. In rev-vdW-DF2, all of them were too strong. RPBE's error is mostly that of NH₃ and two alkanes, which it binds too weakly or not at all. In rev-vdW-DF2, 7 differences between them of over 0.2 eV (0.61 on average) were 25% off, and 100% had the right sign. So rev-vdW-DF2 missed our pass mark (0.2 eV and 25%, with differences under 50% off and 85% right in sign). Trends between faces are barely tested. No measured case had a halogen, a precursor or a large ligand, or was on Mo or a compound.", "That check is of clean faces. Among spectators only two values were checked, water's binding among O on Ru and CO's barrier to burning among O on Rh (with 0.44 of a layer, against the measured 0.5), and the mean absolute error was 0.18 eV (20% of the mean size) in rev-vdW-DF2, 0.33 (37%) in r²SCAN+rVV10, 0.18 (21%) in optB88-vdW and 0.27 (30%) in RPBE. These are too few for a pass.", "A lower arrangement may exist. A fragment that is no step's reactant has seldom had such a start.", "Of 161 random states and tops on covered faces, a search twice as long from another seed found one lower by over 0.1 eV for 29 (18%), by 1.12 eV at most, and only a higher one for 25. It found one for 1 of the 2 that had none.", "In 14 random cases with no spin in the narrower cells, VASP's r²SCAN+rVV10 gave the saddles' heights over their two ends within 0.008 eV of this program's on average (1.0% of their mean size), and 0.04 eV at worst."], "search": "The learned potential PET-MAD relaxed 68 starts, and then 32 changes to the lowest. Some were set aside, as two spectators came within bonding distance (1 start). Another learned potential relaxed the lowest again. DFT relaxed 5 of the proposed structures.", "reaction": "0.5 H2(g) → H*", "its_energy_eV": {"covered": {"rev-vdW-DF2": -0.37, "r²SCAN+rVV10": -0.49, "optB88-vdW": -0.29, "RPBE": -0.19, "range": "0.30 eV, 90% of their mean size (0.20 eV without RPBE)", "signs": "agree"}, "clean": {"rev-vdW-DF2": -0.56, "r²SCAN+rVV10": -0.68, "optB88-vdW": -0.52, "RPBE": -0.43}}, "rise_from_the_clean_face_eV": {"rev-vdW-DF2": 0.19, "r²SCAN+rVV10": 0.19, "optB88-vdW": 0.23, "RPBE": 0.24, "range": "0.05 eV, 24% of their mean size (0.04 eV without RPBE)", "signs": "agree"}, "in_rev-vdW-DF2": {"bonded": "H to 3 Rh", "bonded_on_the_clean_face": "H to 2 Rh", "bonds_to_the_slab_Å": {"H1–Rh(s)": [1.83, 1.83, 1.85]}, "bader_charge_e": -0.11, "work_function_eV": {"the_layer_alone": 5.66, "with_it": 5.64}, "wavenumbers_cm-1": "692 793 1143", "to_the_nearest_spectators_Å": ["H1–H(l) 2.45", "H1–H(l) 2.64", "H1–H(l) 2.70"], "structure_Å": "H1 0.00 0.00 -0.34; Rh(s) 0.77 -1.16 -1.53; Rh(s) -1.34 0.54 -1.51; Rh(s) 1.11 1.40 -0.76; H(l) -1.36 -1.57 0.96; H(l) 2.39 0.85 0.40; H(l) 0.32 2.58 0.40"}, "run_times": ["a search for a fragment's layers with the learned potential PET-MAD (97 atoms): 1,829 s on 16 vCPUs (AMD EPYC).", "anneals by molecular dynamics, and relaxations with a learned potential, and not DFT (88 atoms): 101 s on one shared H100.", "relaxations with a learned potential, and not DFT, 2 runs (88 to 89 atoms): 1 s each on one shared H100.", "rev-vdW-DF2 relaxation of a slab in our DFT code, 9 runs (88 to 89 atoms): 47 to 200 s each on 16 vCPUs (AMD EPYC, Intel Xeon).", "rev-vdW-DF2 single point on a slab in our DFT code, with a search for lower electronic states, 4 runs (88 to 89 atoms): 20 to 455 s each on 16 vCPUs (AMD EPYC).", "a search for a fragment's poses with the learned potential PET-MAD (73 atoms): 53 s on 16 vCPUs (AMD EPYC).", "a search for a fragment's poses among spectators with the learned potential PET-MAD (89 atoms): 239 s on 16 vCPUs (Intel Xeon).", "r²SCAN+rVV10 single point on a slab in our DFT code, with a search for lower electronic states, 2 runs (88 to 89 atoms): 182 to 203 s each on 16 vCPUs (AMD EPYC).", "optB88-vdW single point on a slab in our DFT code, with a search for lower electronic states, 2 runs (88 to 89 atoms): 62 to 71 s each on 16 vCPUs (AMD EPYC).", "RPBE single point on a slab in our DFT code, with a search for lower electronic states, 2 runs (88 to 89 atoms): 39 to 50 s each on 16 vCPUs (AMD EPYC).", "rev-vdW-DF2 force constants of an adsorbate by finite differences in our DFT code (89 atoms): 106 s on 16 vCPUs (AMD EPYC)."]}